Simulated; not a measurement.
{"formula": "C6H7ClO4S", "space_group": "P2_12_12_1", "property": "Bader charges", "method": {"name": "r²SCAN+rVV10, with Bader's analysis of the density", "program": "our DFT code", "known_error": "In our tests on over 100 crystals, our DFT code's and VASP's mean charges of an element differed by 0.01 e in the median, and by about 0.3 e at most, in perchlorates, where our DFT code's match a calculation with all the electrons."}, "notes": ["Sites are numbered by element in the order of the structure's list, and are given only where an element's atoms differ by 0.05 e or more.", "A Bader charge is not an oxidation state: in a salt it's usually smaller, and in an alloy it also counts how the atoms share the space.", "Our own script averages the atoms' charges, and gives any maximum of the density on a bond between two like atoms of a non-metal or metalloid to those atoms.", "The remaining notes are on the crystal's structure and ground state.", "In a crystal of molecules, the gap in r²SCAN+rVV10 was typically 35 to 45% narrower than by G₀W₀ in our tests."], "values": {"mean_charges_e": {"C": 0.15, "H": 0.08, "O": -1.29, "S": 3.93, "Cl": -0.25}, "charges_of_unlike_sites_e": {"C1": 0.39, "C2": 0.05, "C3": 0.0, "C4": 0.43, "C5": 0.03, "C6": 0.03, "H1": 0.1, "H2": 0.1, "H3": 0.05, "H4": 0.04, "H5": 0.05, "H6": 0.12, "H7": 0.07, "O1": -1.37, "O2": -1.2, "O3": -1.37, "O4": -1.21}, "mean_basin_volumes_Å3": {"C": 8.4, "H": 5.9, "O": 16.4, "S": 3.9, "Cl": 29.9}}, "structure": {"cell": {"a": 6.595, "b": 10.825, "c": 10.791}, "sites": [["C", "4a", 0.027, 0.043, 0.1227], ["C", "4a", 0.0348, 0.7824, 0.0784], ["C", "4a", 0.0324, 0.8581, 0.9812], ["C", "4a", 0.0328, 0.9955, 0.989], ["C", "4a", 0.0413, 0.8289, 0.2088], ["C", "4a", 0.1251, 0.9596, 0.216], ["H", "4a", 0.034, 0.6834, 0.0624], ["H", "4a", 0.0854, 0.1371, 0.126], ["H", "4a", 0.1121, 0.3256, 0.2521], ["H", "4a", 0.1027, 0.9989, 0.3081], ["H", "4a", 0.135, 0.7673, 0.2646], ["H", "4a", 0.157, 0.0374, 0.9379], ["H", "4a", 0.2122, 0.0405, 0.6964], ["O", "4a", 0.0048, 0.4737, 0.9767], ["O", "4a", 0.1531, 0.5455, 0.5685], ["O", "4a", 0.1836, 0.275, 0.971], ["O", "4a", 0.1913, 0.5469, 0.3491], ["S", "4a", 0.1907, 0.4068, 0.9673], ["Cl", "4a", 0.0313, 0.8005, 0.8302]], "relaxed_in": "r²SCAN+rVV10", "starting_structure": "a measured one from the Crystallography Open Database"}, "ground_state": {"method": "r²SCAN+rVV10", "program": "our DFT code", "energy_above_hull_meV_per_atom": 290, "magnetic_order": "none"}, "run_times": {"this_property": ["Our DFT code, r²SCAN+rVV10 single point with Bader charges (76 atoms, 54 k-points): 73 s on 16 vCPUs (Intel Xeon)."]}}